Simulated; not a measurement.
{"formula": "K2CuGa3Se6", "space_group": "C2/c", "property": "the gap in a hybrid made for molecules, with unscreened exchange at long range", "method": {"name": "a long-range corrected hybrid, starting from the crystal as relaxed in r²SCAN+rVV10", "program": "dft", "settings": {"hybrid": "LC-wPBE"}, "run_in": "LC-ωPBE", "as_run": ["The DFT code calculated the crystal as relaxed in r²SCAN+rVV10, with no atom moved, in LC-ωPBE, which has no exact exchange at short range and 100% at long range, on PBE."], "in_general": "CAM-B3LYP (Yanai et al., 2004) and LC-ωPBE (Vydrov and Scuseria, 2006) lack a crystal's screening. Spin–orbit coupling and zero-point motion are left out. Allowing for those, in our tests CAM-B3LYP's gaps were 1 to 3 eV too wide in semiconductors and main-group oxides, and LC-ωPBE's 4 to 5, reaching 5 and 7 with partly filled d shells. CAM-B3LYP was within about 1 eV in alkali halides and alkaline-earth fluorides. The DFT code gives the levels and the moments. Our own scripts find the band edges, taking levels between the k-mesh's points from a like hybrid of shorter range."}, "notes": ["The DFT code calculated the crystal as relaxed in r²SCAN+rVV10, with no atom moved, in LC-ωPBE, which has no exact exchange at short range and 100% at long range, on PBE."], "structure": {"cell": {"a": 10.986, "b": 11.01, "c": 20.649, "beta": 97.7}, "sites": [["K", "8f", 0.0861, 0.1924, 0.0811], ["K", "8f", 0.1706, 0.4331, 0.4187], ["Cu", "8f", 0.2505, 0.3129, 0.2501], ["Ga", "4e", 0, 0.0576, 0.25], ["Ga", "4e", 0, 0.5679, 0.25], ["Ga", "8f", 0.0336, 0.1874, 0.8817], ["Ga", "8f", 0.2173, 0.437, 0.6192], ["Se", "8f", 0.0867, 0.3003, 0.5484], ["Se", "8f", 0.1008, 0.4336, 0.1814], ["Se", "8f", 0.114, 0.0569, 0.6798], ["Se", "8f", 0.1349, 0.1922, 0.3186], ["Se", "8f", 0.1497, 0.3177, 0.82], ["Se", "8f", 0.1887, 0.0741, 0.9518]], "relaxed_in": "r²SCAN+rVV10", "starting_structure": "a measured one from the Crystallography Open Database"}, "values": {"band_gap_by_LC-ωPBE_in_eV": 7.03}, "notes_on_the_results": {"notes": ["Band gap (LC-ωPBE): 7.03 eV, direct, at Γ. r²SCAN+rVV10's own gap is 1.66 eV, and direct."]}, "run_times": {"this_calculation": ["LC-ωPBE single point (48 atoms, 9 k-points): 10 min on 32 vCPUs (Intel Xeon).", "The DFT code, double-range-separated hybrid single point with band energies (48 atoms, 9 k-points, bands at 1 k-point): 15 min on 32 vCPUs (Intel Xeon).", "Together these used 13 vCPU-hours."]}}